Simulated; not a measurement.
{"formula": "Ti3TaMn8", "space_group": "P3m1", "property": "electric field gradients and quadrupole couplings", "method": {"name": "r²SCAN", "program": "dft", "known_error": "In our tests on 74 crystals, none a known magnet or with a U, 83 quadrupole couplings lay typically 10% from the measured ones, but small ones can be far off, and in four salts with nearly degenerate d orbitals Fe's Mössbauer splittings were mostly 1.6 to 3 times too large."}, "notes": ["The gradients are for atoms at rest. Vzz is the tensor's principal value of largest size. A coupling is the size of eQVzz/h, for the isotope's tabulated quadrupole moment Q (Stone, IAEA, INDC(NDS)-0833, 2021). A site's number counts its element's sites in the structure's order.", "Spin–orbit coupling is left out, which can move the gradients at and beside Ta. In our tests it moved some heavy elements' by next to nothing, and Bi's in Bi₂Se₃ by over half.", "The remaining notes are on the crystal's structure and ground state.", "A non-collinear magnetic order, of which none was calculated, may be lower.", "r²SCAN can give a metal moments that are too large, or that the real one lacks, and can choose the wrong order."], "caution": "Some of these results are doubtful; see the notes after them.", "structure": {"cell": {"a": 4.985, "c": 7.923}, "sites": [["Ti", "1a", 0, 0, 0], ["Ti", "1a", 0, 0, 0.3601], ["Ti", "1b", "1/3", "2/3", 0.497], ["Ta", "1b", "1/3", "2/3", 0.8593], ["Mn", "1c", "2/3", "1/3", 0.4296], ["Mn", "1c", "2/3", "1/3", 0.9298], ["Mn", "3d", 0.4948, 0.5052, 0.1795], ["Mn", "3d", 0.8385, 0.1615, 0.6793]], "relaxed_in": "r²SCAN", "starting_structure": "a guess, made by putting other elements into another crystal's structure, and relaxing or resizing it with learned potentials"}, "values": {"sites": {"Ti1": {"Vzz_1e21_V_per_m2": 0.63, "asymmetry": 0.95, "isotope": "49Ti", "quadrupole_coupling_size_MHz": 3.76, "highest_NQR_line_MHz": 0.727}, "Ti2": {"Vzz_1e21_V_per_m2": -1.06, "asymmetry": 0.59, "isotope": "49Ti", "quadrupole_coupling_size_MHz": 6.34, "highest_NQR_line_MHz": 1.31}, "Ti3": {"Vzz_1e21_V_per_m2": -1.46, "asymmetry": 0.59, "isotope": "49Ti", "quadrupole_coupling_size_MHz": 8.69, "highest_NQR_line_MHz": 1.8}, "Ta": {"Vzz_1e21_V_per_m2": -6.75, "asymmetry": 0.21, "isotope": "181Ta", "quadrupole_coupling_size_MHz": 517, "highest_NQR_line_MHz": 110}, "Mn1": {"Vzz_1e21_V_per_m2": -2.95, "asymmetry": 0.07, "Vzz_axis": "along c", "isotope": "55Mn", "quadrupole_coupling_size_MHz": 23.5, "highest_NQR_line_MHz": 7.05}, "Mn2": {"Vzz_1e21_V_per_m2": -3.06, "asymmetry": 0.13, "Vzz_axis": "along c", "isotope": "55Mn", "quadrupole_coupling_size_MHz": 24.4, "highest_NQR_line_MHz": 7.3}, "Mn3": {"Vzz_1e21_V_per_m2": -1.4, "asymmetry": 0.61, "isotope": "55Mn", "quadrupole_coupling_size_MHz": 11.1, "highest_NQR_line_MHz": 3.15}, "Mn4": {"Vzz_1e21_V_per_m2": -1.16, "asymmetry": 0.51, "isotope": "55Mn", "quadrupole_coupling_size_MHz": 9.25, "highest_NQR_line_MHz": 2.65}}}, "ground_state": {"method": "r²SCAN", "program": "dft", "energy_above_hull_meV_per_atom": 0, "magnetic_order": "antiferromagnetic"}, "notes_on_the_results": {"notes": ["By Löwdin's projections, Mn1's d orbitals hold 5.73 electrons, and dxy + dx²−y² − (dxz + dyz)/2 − dz² is −0.03, with z along the axis of Vzz; Mn2's d orbitals hold 5.73 electrons, and dxy + dx²−y² − (dxz + dyz)/2 − dz² is −0.06, with z along the axis of Vzz; Mn3's d orbitals hold 5.74 electrons, and dxy + dx²−y² − (dxz + dyz)/2 − dz² is −0.06, with z along the axis of Vzz. These counts move charge from anions to cations, so they compare only between sites with like neighbours, and to about 0.03 electron. A positive imbalance makes Vzz more positive, but uneven p orbitals, which aren't counted, often outweigh it.", "At Ti1, Ti2, Ti3 and Ta, a coarser mesh of k-points may change the gradient by up to a quarter, or by 0.04 × 10²¹ V/m² where it is small.", "The gradients are those of the magnetic state, whose order, uneven filling of the orbitals or slight distortion can give a site a gradient or an asymmetry that the structure's symmetry forbids. Where it makes a site's atoms differ, the largest is given. Vzz runs from −1.40 to +1.11 at Mn3 and from −1.16 to −1.03 at Mn4. An NQR line leaves out the hyperfine field of that order, which would split it.", "Where the asymmetry is near 1, Vzz's sign and axis say little.", "The remaining notes are on the crystal's structure and ground state.", "In its magnetic order, a distortion strains the crystal by up to 1.5% and shifts atoms by up to 0.09 Å, which is averaged out in the structure that is given."]}, "run_times": {"this_property": ["r²SCAN single point with electric field gradients, 2 runs (24 atoms, spin-polarised): 2.6 min (280 k-points) and 4.8 min (540 k-points) on 16 vCPUs (AMD EPYC).", "r²SCAN single point (24 atoms, 280 k-points, spin-polarised): 3.5 min on 16 vCPUs (AMD EPYC).", "Together these used 2.9 vCPU-hours."]}}